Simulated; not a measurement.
{"formula": "CaLaAgS3", "space_group": "Cmcm", "property": "orbital make-up of the electronic states", "method": {"name": "r²SCAN, with Löwdin's projections of the states", "program": "our DFT code", "known_error": "In our tests on 61 crystals, our DFT code and VASP agreed within 0.05 eV on a centre and 1 point on a share nine times in ten, but another choice of orbitals often changes a share by 10 to 60% of itself, and typically moves a centre by 0.1 eV, or by 0.3 for an early metal's d and 0.7 for a metal's p."}, "notes": ["Our DFT code projects the states on free atoms' orbitals, made orthogonal by Löwdin's method, and our own script averages over energy, so counts and shares are approximate.", "A shell's centre is the mean energy of the middle 80% of its filled states, over all its element's atoms, and its marks are the means around their 10% and 90% points. Its count includes its share of the bonds, so a formally empty shell has one too.", "Energies are from the valence-band top, and states are counted down to −12 eV, or −17 for La 5d and S 3p. A shell may have gaps between its marks, so its centre is a mean and needn't be a level. Weight in a distant band can pull a mark far out, and the centre too.", "The shares of the highest filled and the lowest empty state are means over any states that are degenerate with them. Those within 0.3 eV can differ, since a flatter band nearby can outweigh that state.", "The rest of the states lies in shells that aren't named, such as most elements' outer s, or in no orbital, as between the atoms. Most metals' empty p shells aren't projected on, so their neighbours' counts and shares take in part of that weight.", "The empty d shell of Ca is projected on for the shares, and not for the counts.", "The d shells of Ca and La are wide enough to take in part of the neighbours' states, so their weight in the filled states can be too high.", "The f shell of La is empty in the free atom, so its count is mixed in from other states, and its weight in the filled states depends much on the projection.", "r²SCAN puts the empty f levels of La too low, so their share of the lowest empty states can be too high.", "The remaining notes are on the crystal's structure and ground state.", "r²SCAN puts Cu's and Ag's filled d levels too high, so such a compound's gap is typically 0.6 to 1.1 eV too narrow, and can close."], "structure": {"cell": {"a": 4.048, "b": 12.993, "c": 10.908}, "sites": [["Ag", "4c", 0, 0.4826, 0.25], ["Ca", "4c", 0, 0.758, 0.25], ["La", "4a", 0, 0, 0], ["S", "4c", 0, 0.1014, 0.25], ["S", "8f", 0, 0.3555, 0.0776]], "relaxed_in": "r²SCAN", "starting_structure": "a calculated one from the Alexandria database"}, "values": {"filled_shells": {"Ag 4d": {"electrons_per_atom": 9.8, "centre_eV": -3.78, "lower_mark_eV": -4.6, "upper_mark_eV": -1.3}, "La 5d": {"electrons_per_atom": 1.9, "centre_eV": null, "lower_mark_eV": null, "upper_mark_eV": -0.8}, "La 4f": {"electrons_per_atom": 0.2, "centre_eV": -1.28, "lower_mark_eV": -4.5, "upper_mark_eV": -0.3}, "S 3p": {"electrons_per_atom": 5.0, "centre_eV": -2.05, "lower_mark_eV": -4.2, "upper_mark_eV": -0.6}}, "shares_within_0.3_eV_of_the_valence_band_top_percent": {"S 3p": 71, "Ag 4d": 17, "La 4f": 4, "La 5d": 4, "Ca 3d": 2, "the rest": 3}, "shares_within_0.3_eV_of_the_conduction_band_bottom_percent": {"La 5d": 61, "Ca 3d": 18, "S 3p": 8, "La 4f": 4, "Ag 4d": 2, "the rest": 6}, "shares_of_the_highest_filled_state_percent": {"S 3p": 73, "Ag 4d": 16, "La 4f": 6, "Ca 3d": 1, "the rest": 3}, "shares_of_the_lowest_empty_state_percent": {"La 5d": 62, "Ca 3d": 20, "S 3p": 9, "Ag 4d": 4, "the rest": 6}}, "ground_state": {"method": "r²SCAN", "program": "our DFT code", "energy_above_hull_meV_per_atom": 113, "magnetic_order": "none"}, "notes_on_the_results": {"notes": ["Part of La 5d lies far down, among the s bands, which pull its lower mark down to −11.3 eV, and can pull its centre too, which comes out at −3.23 eV, so neither is given as a value."]}, "run_times": {"this_property": ["Our DFT code, r²SCAN single point with density of states, 2 runs (12 atoms, 147 k-points, 980-point k-mesh for the density of states): 21 to 29 s each on 16 vCPUs (AMD EPYC).", "Of these, the runs added for the analysis of the shells (methods run: r²SCAN) used 5.6 vCPU-minutes.", "Of these, the runs added for the analysis of the band edges (methods run: r²SCAN) used 7.7 vCPU-minutes.", "A calculation may also rest on runs that weren't added for it."]}}